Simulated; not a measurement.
{"material": "A free film of zinc blende (F-43m) ZnO with (110) faces, 10 layers of cations thick, at its crystal's own lattice, bare", "series": ["A free film of a compound in the phase zinc blende (F-43m) with (110) faces, 10 layers of cations thick, at its crystal's own lattice, bare. What changes is the compound.", "A free film of ZnO, about 1.5 nm thick, at its crystal's own lattice, bare. What changes is the phase and its face.", "A free film of zinc blende (F-43m) ZnO with (110) faces, at its crystal's own lattice, bare. What changes is the thickness."], "method": "Plane-wave PAW DFT in VASP 6.6.1, with static nuclei and a 600 eV cutoff, on a neutral periodic film of Zn10O10 with 14 Å of vacuum and a dipole correction. It was cut from the crystal's r²SCAN+rVV10 structure (indexed on a cell of 4.545, 4.545 and 4.545 Å at 90.0°, 90.0° and 90.0°), with a face of 3.214 × 4.545 Å at 90.0°. Energies are on a 5×2 k-mesh that is shifted off Γ. Levels are on a 6×4 one with Γ, which can miss a band's edge, and so are HSE06's energies, as differences from r²SCAN+rVV10's. One-shot HSE06 is HSE06's energy and levels on r²SCAN+rVV10's orbitals, without self-consistency. There is no vibrational energy, substrate or electrode. The learned potential PET-MAD, with an electrostatic term of ours, relaxed 134 arrangements of a face on 1 cut between the layers of cations, with the inside held, and then 10 whole films. With its steps, r²SCAN+rVV10 relaxed 1 structure. No larger cell was searched, and no other phase unless the film fell into it. Every atom was free, with no symmetry. The other functionals' values are single points on that structure and on its crystal's. By our own marks, a film keeps its phase if at most a twentieth of its middle layers' bonds break, as few are new, and as vectors they lie within 0.35 Å of the crystal's on average. A bond that moves by over 1.2 Å counts as broken.", "known_errors": ["r²SCAN+rVV10's bare surface energies, as means over Wulff shapes, against 17 measured on oxides, nearly all by calorimetry on powders: 28% off on average (our mark is 25%), and 7 are too large in size; the changes between them are 79% off (mark 50%), and 37 of 49 go the right way. This missed our marks. The measurements disagree too: monoclinic ZrO2 has 3.45 J/m² by its heat of solution (Radha et al., 2009), and 1.93 by that of adsorbing water (Drazin and Castro, 2015).", "r²SCAN+rVV10's shifts of the outer atoms, against 18 from diffraction on TiO2, Al2O3, MgO and ZnO: 64% off on average (our mark is 40%), and 12 are too large in size; 16 of 18 have the right sign. This missed our marks.", "The crystals' ionisation energies in HSE06, one-shot or self-consistent, against 9 from photoemission on oxides and GaN: 7% off on average (our mark is 10%), and 3 are too large in size; the changes between them are 71% off (mark 50%), and 24 of 27 go the right way. This missed our marks.", "A search with twice the effort, from another seed, found a lower form, by over 0.02 J/m², in 0 of 40 bare films that keep their phase. The largest gain was 0.00 J/m², or 0% of their mean surface energy.", "The records give the forms so found, but a film with no such start may have missed as much.", "In PBEsol, Quantum ESPRESSO's energies for each area differ from VASP's by 1.1% on average, in 82 of our bare films.", "On average over the 27 of our bare ZnO films that had both, one-shot HSE06 differs from self-consistent HSE06 by 0.4% in the energy for each area, +0.32 eV (+5.0%) in the ionisation energy and +0.09 eV (+3.4%) in the gap."], "thickness_at_the_crystal's_density_nm": 1.61, "r²SCAN+rVV10_phase": "Of the 24 bonds that its middle has as cut, it has broken 0, and it has made 0 new. As vectors they lie 0.02 Å from the crystal's. The coordination there is 4.0. So it keeps its phase.", "energies": {"about": "The film's energy over that of its crystal, for the area of its two faces, so it's their mean.", "surface_energy_J_per_m2": {"r²SCAN+rVV10": 1.34, "r²SCAN": 1.155, "PBEsol": 1.036, "LDA": 1.199, "one-shot HSE06": 1.026, "spread_as_percent_of_the_main_value": 23}, "the_compound's_usual_phase": "wurtzite (P6₃mc)", "the_film's_energy_over_that_phase's_crystal_meV_per_cation": {"r²SCAN+rVV10": 261.5, "r²SCAN": 228.2, "PBEsol": 202.7, "LDA": 231.9, "one-shot HSE06": 209.7}, "its_own_crystal's_part_of_that_meV_per_cation": {"r²SCAN+rVV10": 17.1, "r²SCAN": 17.6, "PBEsol": 13.9, "LDA": 13.2, "one-shot HSE06": 22.6}}, "r²SCAN+rVV10_stress": {"about": "The film's stress beyond its crystal's, as the mean of its two faces. It's positive where a face would shrink, and x is along the cell's first axis.", "surface_stress_N_per_m": {"xx": -1.47, "yy": -0.05, "xy": 0.0}}, "levels_eV": {"the_top's_vacuum_over_the_bottom's": {"r²SCAN+rVV10": 0.0, "r²SCAN": 0.0, "PBEsol": 0.0, "LDA": 0.0}, "about_the_edges": "Against the vacuum beside each face. The film's own edges are its last filled and first empty levels, wherever in the film they lie. The crystal's edges are those of the bulk, placed by the mean potential at the middle layers' cations, so they leave out surface states and confinement.", "the_film's_own_edges": {"r²SCAN+rVV10": {"top": {"ionisation_energy": 6.12, "electron_affinity": 4.82}, "bottom": {"ionisation_energy": 6.12, "electron_affinity": 4.82}, "gap": 1.3}, "one-shot HSE06": {"top": {"ionisation_energy": 7.19, "electron_affinity": 4.57}, "bottom": {"ionisation_energy": 7.19, "electron_affinity": 4.57}, "gap": 2.62}}, "the_crystal's_edges": {"r²SCAN+rVV10": {"top": {"ionisation_energy": 6.19, "electron_affinity": 5.12}, "bottom": {"ionisation_energy": 6.19, "electron_affinity": 5.12}, "gap": 1.08}, "one-shot HSE06": {"top": {"ionisation_energy": 7.24, "electron_affinity": 4.79}, "bottom": {"ionisation_energy": 7.24, "electron_affinity": 4.79}, "gap": 2.45}}}, "r²SCAN+rVV10_structure": {"about": "Coordinations are Hoppe's effective ones, with their weighted bond lengths. An anion's charge is Bader's, with its hydrogens'. A face's anions are those down to 1.2 Å under its outer layer of cations.", "space_group_within_0.05_A": "Pmn2_1", "its_cut_leaves_two_like_faces": true, "the_crystal": {"coordination": 4.0, "bond_A": 1.968, "bader_charge_e": 1.26, "anions": ["1 O on 4 cations at 1.97 Å, -1.26 e"]}, "layers_of_cations_from_the_top": {"coordination": [2.9, 4.0, 4.0, 4.0, 4.0, 4.0, 4.0, 4.0, 4.0, 2.9], "bond_A": [1.877, 1.968, 1.972, 1.969, 1.968, 1.968, 1.969, 1.972, 1.968, 1.876], "bader_charge_e": [1.22, 1.25, 1.25, 1.26, 1.26, 1.26, 1.26, 1.25, 1.25, 1.22]}, "spacings_between_them_A": [1.327, 1.68, 1.577, 1.625, 1.594, 1.625, 1.577, 1.68, 1.327], "their_changes_from_the_crystal's_percent": [-17.4, 4.5, -1.9, 1.1, -0.8, 1.1, -1.9, 4.5, -17.4], "each_face's_anions_and_any_foreign_ones_inside": {"top": ["1 O on 3 cations at 1.89 Å, -1.21 e"], "bottom": ["1 O on 3 cations at 1.89 Å, -1.21 e"]}, "cell_A": [[3.214, 0.0, 0.0], [0.0, 4.545, 0.0], [0.0, 0.0, 28.5]], "fractional_positions": {"O": "0.0016 0.2543 0.7542; 0.5014 0.7509 0.6973; 0.0012 0.2485 0.6415; 0.5013 0.7501 0.5844; 0.0011 0.2497 0.5284; 0.5009 0.7496 0.4716; 0.0007 0.2500 0.4156; 0.5007 0.7484 0.3585; 0.0007 0.2507 0.3027; 0.5009 0.7541 0.2458", "Zn": "0.5017 0.4495 0.7458; 0.0013 0.9976 0.6992; 0.5011 0.4990 0.6403; 0.0012 0.0006 0.5850; 0.5011 0.4997 0.5280; 0.0009 0.9997 0.4720; 0.5007 0.5005 0.4150; 0.0006 0.9989 0.3597; 0.5006 0.4974 0.3008; 0.0009 0.9494 0.2542"}}, "run_times": ["a crystal's r²SCAN+rVV10 relaxation in VASP, with steps from PET-MAD, 2 runs (2 to 4 atoms): 262 to 283 s each on 8 vCPUs (AMD EPYC).", "a search of the faces with the learned potential PET-MAD, 2 runs (20 atoms): 55 to 59 s each on 16 vCPUs (Intel Xeon).", "a film's r²SCAN+rVV10 relaxation in VASP, with steps from PET-MAD (20 atoms): 623 s on 16 vCPUs (Intel Xeon).", "a film's single points in VASP, in r²SCAN+rVV10, r²SCAN, PBEsol and the LDA, with Bader's charges by critic2 (20 atoms): 473 s on 16 vCPUs (Intel Xeon).", "a film's one-shot HSE06 single point in VASP, after one in r²SCAN+rVV10 (20 atoms): 634 s on 16 vCPUs (AMD EPYC).", "a crystal's single points in VASP, in r²SCAN+rVV10, r²SCAN, PBEsol and the LDA, with Bader's charges by critic2, 3 runs (2 to 4 atoms): 149 to 258 s each on 8 vCPUs (AMD EPYC).", "a crystal's one-shot HSE06 single point in VASP, after one in r²SCAN+rVV10, 3 runs (2 to 4 atoms): 121 to 370 s each on 8 vCPUs (AMD EPYC, Intel Xeon)."]}